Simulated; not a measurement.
{"formula": "Ac5Sn2O12", "space_group": "C2/m", "property": "relaxed structure and formation energy", "method": {"name": "r²SCAN", "program": "dft", "known_error": "On oxides and halides in our tests, it missed measured formation enthalpies by 0.07 eV per atom and volumes by 1% on average."}, "notes": ["A learned potential took the relaxation's first steps, and DFT finished it. No distortion of lower symmetry was looked for, except any that an order of spins or orbitals brings, so the crystal may be unstable against one.", "The values with spin–orbit coupling rest on a further run, with no atom moved and the spins started along c. All the others leave it out.", "The hull is built from a list of measured and predicted phases of these elements, in the same method. Most of those were relaxed by a learned potential and then loosely by DFT, which in a few left the potential's cell as it was.", "The states at the Fermi level are averaged over about 0.1 eV.", "A label such as Ac1 counts that element's sites, in the structure's order.", "The formation energy is relative to fcc Ac, grey Sn and O₂ molecules.", "Our list of phases has no other structure of this formula, so none was compared.", "Actinium has no stable isotope, so this crystal is radioactive.", "r²SCAN can give a metal moments that are too large, or that the real one lacks, and can choose the wrong order."], "caution": "Some of these results are doubtful; see the notes after them.", "structure": {"cell": {"a": 13.437, "b": 6.358, "c": 8.026, "beta": 107.08}, "sites": [["Ac", "2a", 0, 0, 0], ["Ac", "4i", 0.3031, 0, 0.6605], ["Ac", "4i", 0.3091, 0, 0.1445], ["Sn", "4h", 0, 0.2415, 0.5], ["O", "4i", 0.0014, 0, 0.6768], ["O", "4i", 0.4984, 0, 0.6713], ["O", "8j", 0.1562, 0.2484, 0.0782], ["O", "8j", 0.1591, 0.2643, 0.5792]], "relaxed_in": "r²SCAN", "before_relaxation": {"source": "a calculated one from the Alexandria database", "space_group": "C2/m", "cell": {"a": 13.505, "b": 6.403, "c": 8.058, "beta": 107.12}, "sites": [["Ac", "2a", 0, 0, 0], ["Ac", "4i", 0.3036, 0, 0.6614], ["Ac", "4i", 0.3085, 0, 0.1437], ["Sn", "4h", 0, 0.2421, 0.5], ["O", "4i", 0.0011, 0, 0.6788], ["O", "4i", 0.4984, 0, 0.674], ["O", "8j", 0.1559, 0.2481, 0.0777], ["O", "8j", 0.1606, 0.2648, 0.5804]]}}, "values": {"formation_energy_eV_per_atom": -2.996, "energy_above_hull_meV_per_atom": 37, "cohesive_energy_eV_per_atom": 6.06, "band_gap_eV": 0.0, "states_at_fermi_level_per_eV_per_atom": 0.54, "unenhanced_sommerfeld_coefficient_mJ_per_K2_per_mol_of_atoms": 1.28, "density_g_per_cm3": 7.93, "volume_Å3_per_atom": 17.25, "magnetic_order": "ferromagnetic", "kind_of_order_is_decided_in_this_method": false, "net_moment_μB_per_formula_unit": 1.0, "formation_energy_with_spin_orbit_eV_per_atom": -2.997, "band_gap_with_spin_orbit_eV": 0.0, "states_at_fermi_level_with_spin_orbit_per_eV_per_atom": 0.6, "dimensions_of_bonding": 3, "is_polar": false, "nearest_neighbours_Å": {"Sn–O": 2.05, "Ac–O": 2.5}, "neighbours": {"Ac1": "6 O (4 at 2.55 and 2 at 2.60 Å) [AcO₆ octahedron, angles 76 to 104°]", "Ac2 and Ac3": "7 O at 2.50 to 2.61 Å", "Sn": "6 O (2 at 2.05, 2 at 2.09 and 2 at 2.15 Å) [SnO₆ octahedron, angles 80 to 97°]", "O1": "2 Sn at 2.09 Å (95° apart) and 1 Ac at 2.60 Å", "O2": "2 Sn at 2.15 Å (100° apart) and 2 Ac at 2.57 and 2.60 Å", "O3": "4 Ac at 2.52 to 2.57 Å", "O4": "1 Sn at 2.05 Å and 3 Ac (1 at 2.50, 1 at 2.60 and 1 at 2.61 Å)"}, "shortest_distances_of_other_pairs_Å": {"Sn–Sn": 3.07, "Ac–Sn": 3.62, "Ac–Ac": 3.86}, "lowest_mixture_of_other_formulas": [{"formula": "Ac2Sn2O7", "space_group": "Fd-3m", "share_of_atoms": 0.579, "formation_energy_eV_per_atom": -2.761, "structure_is_by_analogy": true}, {"formula": "Ac2O3", "space_group": "P-3m1", "share_of_atoms": 0.263, "formation_energy_eV_per_atom": -3.6, "structure_is_from": "the Materials Project"}, {"formula": "Ac2O2(O2)", "space_group": "C2/m", "share_of_atoms": 0.158, "formation_energy_eV_per_atom": -3.087, "structure_is_by_analogy": true}], "energy_above_that_mixture_meV_per_atom": 37}, "notes_on_the_results": {"notes": ["Through its 6 O, Ac1 shares edges with 2 Ac, and corners with 8 Ac (Ac–O–Ac 122 to 123°) and 4 Sn. Through its 7 O, Ac2 shares edges with 6 Ac and 2 Sn, and corners with 3 Ac and 2 Sn. Through its 7 O, Ac3 shares edges with 7 Ac and 2 Sn, and corners with 3 Ac. Through its 6 O, Sn shares edges with 4 Ac and 2 Sn, and corners with 4 Ac.", "The relaxed crystal is itself among the listed phases, one built by analogy.", "The magnetic order is undecided, since a rougher run with opposed spins, which are slight within the atomic spheres, ended near or below parallel spins and wasn't followed up.", "The crystal's carriers and moments are those of holes in its anions' p bands. A functional without exact exchange spreads such holes too far, and so can a hybrid on the same symmetric structure. A real crystal would probably trap them, on single anions or in bonds between two, and not be a magnetic metal."]}, "run_times": {"relaxation_and_ground_state": ["The learned potential PET-MAD, first guess at the structure, which DFT may not use (19 atoms): 9 s on 4 vCPUs (AMD EPYC).", "r²SCAN single point, 2 runs (19 atoms): 28 s (72 k-points, light settings) and 94 s (36 k-points, spin-polarised) on 4 vCPUs (Intel Xeon).", "r²SCAN single point, 9 runs: from 16 s to 2.0 min (both of those: 19 atoms, 72 k-points, spin-polarised, light settings) on 16 vCPUs, summing to 9.9 min.", "r²SCAN relaxation (19 atoms, 135 k-points, spin-polarised, 6 steps): 3.0 min on 16 vCPUs (AMD EPYC).", "r²SCAN single point with band energies, 2 runs (19 atoms, 288 k-points, spin-polarised): 3.2 min (bands at 206 k-points) and 3.8 min (bands at 22 k-points) on 16 vCPUs (Intel Xeon).", "r²SCAN single point with density of states (19 atoms, 75 k-points, 600-point k-mesh for the density of states, spin-polarised): 2.2 min on 16 vCPUs (Intel Xeon).", "r²SCAN+SOC single point with density of states (19 atoms, 75 k-points, 600-point k-mesh for the density of states): 8.6 min on 16 vCPUs (AMD EPYC).", "Together these used 8.3 vCPU-hours."]}}